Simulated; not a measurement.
{"formula": "AgInGeO4", "space_group": "I-4", "property": "spin–orbit splittings at the band edges", "method": {"name": "r²SCAN with spin–orbit coupling", "program": "dft", "known_error": "In our tests on 11 semiconductors with no atom heavier than tellurium, r²SCAN's split-off energies were typically 5% under the measured ones (in Carrier and Wei, arXiv:cond-mat/0403409), while its gaps are usually too narrow, and its spin splittings have had only one test against measurement (Sakano et al., arXiv:1205.3005)."}, "notes": ["The bands, and so the gap, were made self-consistent with spin–orbit coupling, with no atom moved.", "Coordinates of k are in the reciprocal axes of the conventional cell.", "The remaining notes are on the crystal's structure and ground state.", "r²SCAN puts Cu's and Ag's filled d levels too high, so such a compound's gap is typically 0.8 to 1.5 eV too narrow, and can close."], "values": {"r²SCAN_gap_without_the_coupling_eV": 1.02, "r²SCAN_gap_with_the_coupling_eV": 0.95, "valence_top_at": "near k = (0.13, 0.67, 0)", "conduction_bottom_at": "Γ", "valence_spin_splitting_meV": 62, "conduction_spin_splitting_meV": 0, "conduction_spin_splitting_coefficient_α_eV_Å": "under 0.05"}, "structure": {"cell": {"a": 5.43, "c": 7.789}, "sites": [["Ag", "2a", 0, 0, 0], ["In", "2b", 0, 0, 0.5], ["Ge", "2c", 0, 0.5, 0.25], ["O", "8g", 0.1662, 0.2851, 0.3718]], "relaxed_in": "r²SCAN", "starting_structure": "a calculated one from the Alexandria database"}, "ground_state": {"method": "r²SCAN", "program": "dft", "energy_above_hull_meV_per_atom": 124, "magnetic_order": "none"}, "notes_on_the_results": {"notes": ["Without the coupling, neither edge is a threefold level that lies clear of the other bands, so no split-off energy is given.", "Spins at the valence edge: the band's two branches lie 62 meV apart. The edge is a valley away from the k-points at which time reversal makes them meet, so it has no linear coefficient. Of such points the band comes nearest to the edge at the zone-boundary point k = (0.5, 0, 0.5), 47 meV lower, near which its branches part by 2αk, with α of 0.12 eV Å roughly along [1 2 −3], 0.08 roughly along [2 −3 0], and next to nothing at right angles to both.", "Spins at the conduction edge: the band's two branches lie within 1 meV of each other. Near Γ they have no splitting that is linear in k, or one with a coefficient under 0.05 eV Å. The fit gives about 0.045, which is too small to be resolved here."]}, "run_times": {"this_property": ["r²SCAN+SOC single point with band energies (7 atoms, 75 k-points, with a search for the band edges over many further k-points): 20 s on 16 vCPUs (AMD EPYC)."]}}